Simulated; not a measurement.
{"material": "amorphous SiO₂/largely crystalline HfO₂ with an oxide layer of 75% Nb and 25% B", "family": "dipole layers between amorphous silica and largely crystalline hafnia", "design": {"dopant": "Nb", "codopant": "B", "share": 25}, "added_cations_1e14_per_cm2": {"B": 1.81, "Nb": 5.44}, "method": "Learned potentials made this structure. NEP89 quenched the two films, and PET-MAD relaxed them, and then, with every mass set to 25 u, melted the middle of the stack at 5000 K, held it at 3200 K for 4.5 ps, cooled it to 1400 K in 9 ps and then to 100 K, and relaxed it. r²SCAN at 500 eV (PAW, Γ point, dipole correction) then relaxed it for up to 12 steps, towards 0.12 eV/Å. Atoms tagged 0 stayed where the potentials put them, and those tagged 2 moved as one body. The undoped stacks' and crystalline oxides' values were calculated beforehand in the DFT code, with the same PAW files. A threshold shift is the vacuum step of a blank, which is the same stack with a layer of HfO₂, less this stack's.", "check_against_measurements": "This method missed its check: for six elements, differences between mean shifts were 0.32 V off, where 0.25 was allowed and predicting no change gives 0.44. That supports a large change's direction, and not its size. The other quantities are unchecked. No measured shift was compared for B. No measured shift was compared for Nb.", "limits": "There is no silicon channel, gate metal or fixed charge, and the layer was put at the interface by hand. The potentials have no explicit long-range electrostatics. PET-MAD's energies favour large dipoles more than r²SCAN's do, so it probably exaggerates differences between layers. The slab's free faces can set its gap. The melt's height is fixed by an assumed volume for each oxide, which the added thickness mostly repeats.", "note": "This is one small glass. Its step scatters from glass to glass by 0.6 to 1.2 V, depending on the layer, so only the mean of many is a prediction. A state's shares are as the DFT code divides it among the atoms, and another division would give other shares.", "zero_of_the_shifts": "The blank only adds HfO₂ to HfO₂, which should shift nothing, yet its vacuum step lies 0.26 ± 0.05 V from that of the stack with no layer, for an unknown cause. So the zero of these shifts is unsure by about that much, and those from the blank were mostly more negative than the measured ones. This layer's mean shift is negative from the blank and positive from the stack with no layer, so the calculation doesn't show which way it moves a threshold.", "threshold_shift_of_all_cells_V": {"mean": -0.247, "standard_error": 0.063, "cells": 122, "mean_from_the_stack_with_no_layer": 0.011}, "r2SCAN": {"vacuum_step_hafnia_less_silica_eV": 0.499, "slab_gap_eV": 2.516, "highest_filled_state_shares": {"O": 0.95, "Si": 0.0, "Hf": 0.04, "B": 0.0, "Nb": 0.0}, "lowest_empty_state_shares": {"O": 0.53, "Si": 0.45, "Hf": 0.0, "B": 0.01, "Nb": 0.0}, "threshold_shift_V": -1.789, "largest_force_left_eV_per_angstrom": 0.333, "dopants": {"B": {"effective_coordination_number": 2.85, "oxygen_bond_angstrom": 1.364, "share_of_its_oxygens_on_Si": 0.4, "share_of_its_oxygens_on_Hf": 0.0}, "Nb": {"effective_coordination_number": 4.62, "oxygen_bond_angstrom": 1.91, "share_of_its_oxygens_on_Si": 0.28, "share_of_its_oxygens_on_Hf": 0.56}}, "Si_O_Si_bridges": 41, "oxygens_on_one_Si": 13, "O_O_bonds": 0}, "structure_from_the_learned_potentials": {"cell_angstrom": [10.5, 10.5, 30.0], "elements": "O Si O Si O O O Si Si Si Si O O O O O O O Si O O O O O O O O Si Si O O O Si Si Si Si O O O O O Si O Si Si O O Si O O O Si Si Si O O Si O O O O O O O O O O Si Si O O Si O O O Hf Hf O O O O Hf Hf O O Hf O O O Hf Hf O Hf O O O O O O Hf Hf Hf O Hf Hf O O O O O O O O O Hf Hf Hf O O O O Hf Hf O O O Hf O O Hf O Hf Hf O Hf O O O O Hf O O O O O B O O Nb O O O Nb O O O Nb Nb Nb O O O O Nb O B O O O O", "tags": "00011100100010000111001100100010110000110000111000011111110011111011111012211122112222122111112111222211121111111112222122222211112121212212222211111111111111111111111111", "positions_angstrom": [[5.39, 8.342, 6.012], [2.246, 3.444, 6.096], [2.34, 6.485, 8.08], [3.842, 7.902, 11.322], [8.93, 4.724, 10.887], [6.688, 6.842, 12.712], [1.194, 2.421, 5.378], [0.856, 8.887, 6.594], [7.458, 4.227, 10.206], [4.861, 2.137, 6.71], [2.404, 6.354, 6.451], [0.125, 1.775, 7.704], [9.864, 1.438, 13.434], [1.341, 10.381, 6.157], [5.27, 7.155, 8.328], [6.27, 3.005, 6.722], [5.158, 4.375, 8.571], [5.37, 4.652, 13.443], [0.98, 1.674, 13.676], [4.7, 8.777, 16.564], [3.773, 2.955, 5.804], [7.704, 4.504, 8.606], [9.783, 9.531, 10.499], [4.226, 6.375, 11.74], [3.962, 6.274, 6.082], [1.108, 8.76, 8.192], [2.585, 7.946, 10.26], [6.443, 4.4, 7.575], [5.823, 9.786, 6.626], [7.312, 9.922, 6.037], [7.269, 1.22, 14.266], [1.628, 7.661, 5.856], [5.192, 10.058, 17.458], [4.854, 4.21, 14.936], [0.986, 2.712, 8.684], [5.941, 8.342, 9.183], [6.418, 5.698, 6.583], [5.719, 9.681, 8.254], [8.628, 6.543, 14.734], [9.159, 0.865, 15.984], [4.353, 1.982, 8.262], [0.433, 1.247, 6.2], [5.031, 0.62, 6.152], [8.786, 10.09, 6.59], [8.779, 0.66, 14.395], [5.191, 8.505, 10.563], [3.652, 8.801, 12.62], [1.553, 7.498, 9.094], [9.752, 8.802, 6.327], [9.444, 0.815, 5.738], [1.853, 4.984, 5.761], [2.192, 3.111, 11.154], [0.015, 5.042, 10.416], [5.626, 5.72, 12.262], [8.876, 9.586, 14.05], [1.903, 2.364, 12.535], [5.94, 1.257, 15.226], [6.466, 2.802, 10.093], [0.121, 3.906, 9.331], [8.699, 10.322, 8.205], [7.577, 8.223, 9.46], [6.366, 5.121, 10.958], [9.906, 8.052, 16.613], [0.319, 6.591, 9.813], [1.635, 2.064, 10.0], [2.088, 3.343, 7.695], [3.773, 3.264, 10.658], [8.708, 9.316, 9.411], [4.898, 3.035, 9.477], [9.155, 7.894, 12.095], [5.544, 2.814, 15.369], [5.295, 6.881, 6.726], [1.552, 2.939, 17.642], [7.795, 0.612, 24.618], [7.467, 9.362, 22.804], [4.98, 6.01, 20.481], [4.866, 9.312, 20.555], [0.835, 7.66, 21.015], [10.236, 0.617, 24.567], [4.939, 9.368, 22.608], [5.604, 2.97, 18.714], [2.133, 4.054, 19.267], [1.105, 4.112, 23.093], [2.544, 4.111, 24.619], [4.986, 7.617, 24.566], [8.941, 5.862, 24.193], [7.414, 7.287, 17.052], [7.795, 4.112, 24.622], [2.218, 2.362, 22.805], [9.794, 2.132, 20.568], [4.493, 8.949, 14.457], [3.95, 0.502, 17.812], [7.25, 4.014, 18.923], [5.59, 0.674, 20.904], [2.545, 0.611, 24.619], [10.444, 1.28, 18.685], [6.221, 7.756, 20.881], [3.233, 4.138, 14.922], [7.467, 2.364, 22.806], [3.69, 5.862, 24.194], [3.691, 9.361, 24.193], [6.355, 4.114, 23.094], [3.097, 9.65, 19.764], [10.065, 5.886, 20.419], [9.988, 9.436, 20.503], [2.217, 9.362, 22.805], [4.204, 6.956, 18.704], [0.682, 9.243, 12.29], [8.055, 4.516, 17.095], [0.849, 0.638, 20.936], [2.927, 5.051, 17.361], [8.024, 2.033, 18.718], [1.626, 0.204, 13.881], [2.24, 7.609, 17.333], [4.791, 2.521, 20.418], [1.104, 0.612, 23.094], [8.941, 2.363, 24.195], [10.236, 4.118, 24.563], [10.19, 2.369, 22.609], [8.853, 7.692, 20.618], [7.796, 7.612, 24.618], [1.105, 7.612, 23.091], [8.94, 9.362, 24.194], [2.545, 7.611, 24.617], [10.189, 9.371, 22.607], [10.189, 5.871, 22.608], [7.498, 7.73, 19.066], [5.292, 5.325, 16.067], [8.63, 9.534, 18.652], [2.252, 7.734, 19.498], [2.217, 5.861, 22.804], [2.074, 0.544, 18.683], [6.355, 7.612, 23.093], [5.936, 9.326, 18.753], [6.354, 0.612, 23.092], [0.833, 3.943, 20.857], [7.468, 5.861, 22.807], [10.236, 7.617, 24.564], [6.154, 4.091, 20.981], [3.69, 2.361, 24.195], [4.94, 2.368, 22.61], [4.985, 4.116, 24.566], [4.986, 0.614, 24.565], [4.939, 5.871, 22.609], [6.354, 0.491, 16.671], [1.196, 9.455, 13.553], [1.033, 2.613, 14.968], [1.408, 10.469, 16.78], [8.869, 0.706, 17.839], [6.412, 8.712, 14.36], [1.34, 4.551, 11.298], [4.695, 0.418, 14.654], [4.024, 6.566, 16.787], [2.889, 2.129, 19.76], [8.76, 0.535, 20.878], [1.274, 8.487, 14.494], [1.052, 8.705, 16.405], [1.655, 4.012, 16.096], [8.84, 6.154, 16.701], [3.626, 7.174, 15.074], [1.236, 5.897, 19.267], [0.832, 9.199, 18.935], [8.906, 4.072, 20.196], [7.952, 7.867, 13.692], [9.187, 6.37, 18.619], [10.042, 8.819, 11.742], [0.277, 5.222, 16.171], [3.714, 4.466, 20.34], [3.637, 7.518, 20.995], [6.554, 5.901, 19.158]]}, "structure_after_r2SCAN": {"cell_angstrom": [10.5, 10.5, 30.0], "elements": "O Si O Si O O O Si Si Si Si O O O O O O O Si O O O O O O O O Si Si O O O Si Si Si Si O O O O O Si O Si Si O O Si O O O Si Si Si O O Si O O O O O O O O O O Si Si O O Si O O O Hf Hf O O O O Hf Hf O O Hf O O O Hf Hf O Hf O O O O O O Hf Hf Hf O Hf Hf O O O O O O O O O Hf Hf Hf O O O O Hf Hf O O O Hf O O Hf O Hf Hf O Hf O O O O Hf O O O O O B O O Nb O O O Nb O O O Nb Nb Nb O O O O Nb O B O O O O", "tags": "00011100100010000111001100100010110000110000111000011111110011111011111012211122112222122111112111222211121111111112222122222211112121212212222211111111111111111111111111", "positions_angstrom": [[5.39, 8.342, 6.012], [2.246, 3.444, 6.096], [2.34, 6.485, 8.08], [3.829, 8.008, 11.329], [8.926, 4.755, 10.862], [6.875, 7.022, 12.533], [1.194, 2.421, 5.378], [0.856, 8.887, 6.594], [7.442, 4.274, 10.218], [4.861, 2.137, 6.71], [2.404, 6.354, 6.451], [0.125, 1.775, 7.704], [9.681, 1.896, 13.405], [1.341, 10.381, 6.157], [5.27, 7.155, 8.328], [6.27, 3.005, 6.722], [5.158, 4.375, 8.571], [5.503, 4.943, 13.515], [0.767, 2.176, 13.739], [4.884, 9.006, 16.529], [3.773, 2.955, 5.804], [7.704, 4.504, 8.606], [9.832, 9.696, 10.548], [4.299, 6.525, 11.789], [3.962, 6.274, 6.082], [1.108, 8.76, 8.192], [2.556, 7.945, 10.275], [6.443, 4.4, 7.575], [5.823, 9.786, 6.626], [7.312, 9.922, 6.037], [7.111, 1.54, 14.187], [1.628, 7.661, 5.856], [5.225, 10.331, 17.433], [4.893, 4.558, 14.984], [0.986, 2.712, 8.684], [5.941, 8.342, 9.183], [6.418, 5.698, 6.583], [5.719, 9.681, 8.254], [8.582, 6.982, 14.828], [9.087, 1.214, 15.909], [4.353, 1.982, 8.262], [0.433, 1.247, 6.2], [5.031, 0.62, 6.152], [8.786, 10.09, 6.59], [8.636, 1.035, 14.361], [5.15, 8.586, 10.522], [3.594, 8.979, 12.557], [1.553, 7.498, 9.094], [9.752, 8.802, 6.327], [9.444, 0.815, 5.738], [1.853, 4.984, 5.761], [2.18, 3.204, 11.138], [0.0, 5.084, 10.374], [5.742, 5.921, 12.264], [8.726, 9.959, 13.97], [1.807, 2.577, 12.55], [5.795, 1.539, 15.17], [6.459, 2.846, 10.113], [0.121, 3.906, 9.331], [8.699, 10.322, 8.205], [7.584, 8.306, 9.509], [6.352, 5.18, 10.951], [10.125, 8.516, 16.602], [0.279, 6.615, 9.743], [1.643, 2.105, 10.013], [2.088, 3.343, 7.695], [3.767, 3.298, 10.651], [8.739, 9.387, 9.486], [4.897, 3.046, 9.491], [9.323, 8.118, 12.214], [5.416, 3.091, 15.382], [5.295, 6.881, 6.726], [1.65, 3.511, 17.627], [8.108, 1.142, 24.744], [7.779, 9.892, 22.931], [5.277, 6.502, 20.579], [5.144, 9.849, 20.68], [1.127, 8.165, 21.138], [10.548, 1.147, 24.694], [5.251, 9.898, 22.735], [5.95, 3.352, 18.87], [2.374, 4.568, 19.295], [1.417, 4.642, 23.22], [2.857, 4.64, 24.746], [5.298, 8.146, 24.693], [9.253, 6.392, 24.32], [7.638, 7.858, 17.167], [8.107, 4.642, 24.748], [2.53, 2.892, 22.932], [10.091, 2.705, 20.732], [4.354, 9.191, 14.427], [3.822, 0.6, 17.691], [7.546, 4.471, 19.007], [5.87, 1.202, 21.013], [2.858, 1.141, 24.746], [10.797, 1.924, 18.967], [6.516, 8.29, 20.963], [3.269, 4.55, 14.93], [7.78, 2.893, 22.933], [4.002, 6.391, 24.321], [4.003, 9.89, 24.32], [6.667, 4.643, 23.221], [3.334, 10.192, 20.007], [10.35, 6.44, 20.525], [10.237, 9.99, 20.65], [2.53, 9.892, 22.932], [4.401, 7.314, 18.78], [0.677, 9.673, 12.511], [8.204, 5.042, 17.154], [1.175, 1.114, 21.079], [3.006, 5.549, 17.382], [8.434, 2.54, 18.433], [1.362, 0.74, 14.16], [2.477, 8.214, 17.448], [5.058, 3.05, 20.555], [1.416, 1.142, 23.22], [9.253, 2.892, 24.322], [10.548, 4.647, 24.69], [10.502, 2.899, 22.736], [9.146, 8.224, 20.699], [8.108, 8.142, 24.745], [1.417, 8.142, 23.218], [9.253, 9.892, 24.32], [2.857, 8.14, 24.744], [10.501, 9.901, 22.734], [10.501, 6.401, 22.735], [7.759, 8.263, 19.155], [5.389, 5.64, 16.119], [8.906, 10.127, 18.756], [2.556, 8.235, 19.633], [2.53, 6.39, 22.931], [2.25, 1.028, 18.924], [6.667, 8.142, 23.22], [6.022, 9.768, 18.774], [6.666, 1.141, 23.219], [1.123, 4.46, 20.939], [7.78, 6.391, 22.934], [10.548, 8.147, 24.691], [6.413, 4.611, 21.095], [4.002, 2.891, 24.322], [5.252, 2.898, 22.737], [5.297, 4.646, 24.693], [5.298, 1.143, 24.692], [5.251, 6.4, 22.736], [6.214, 0.823, 16.587], [1.21, 9.962, 13.763], [0.855, 3.261, 14.906], [1.004, 11.119, 17.041], [9.423, 1.183, 17.796], [6.245, 8.884, 14.135], [1.366, 4.67, 11.214], [4.571, 0.674, 14.566], [4.196, 6.971, 16.843], [3.19, 2.646, 19.735], [9.045, 1.103, 21.013], [1.668, 9.078, 14.708], [1.2, 9.304, 16.637], [1.696, 4.531, 16.092], [9.015, 6.651, 16.788], [3.662, 7.397, 15.112], [1.499, 6.427, 19.38], [1.081, 9.666, 19.051], [9.159, 4.551, 20.295], [7.917, 8.18, 13.659], [9.443, 6.865, 18.694], [10.131, 9.116, 11.891], [0.383, 5.816, 16.198], [3.974, 4.976, 20.358], [3.957, 8.029, 21.09], [6.856, 6.39, 19.268]]}, "run_times": ["melt and quench of 2 cells with the learned potential PET-MAD, 64 runs (170 atoms): 2,084 to 5,626 s each on 4 vCPUs (AMD EPYC, Intel Xeon).", "r²SCAN relaxation, 126 runs (170 atoms): 123 to 1,141 s each on 16 vCPUs (AMD EPYC, Intel Xeon).", "HSE06 single point, 4 runs (170 atoms): 560 to 1,243 s each on 16 vCPUs (Intel Xeon)."]}